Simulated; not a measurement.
{"series": "the N 1s line of N that is bonded to two Si and one Ga at an interface, from that of the GaN there, by the stack", "what_changes": "the stack, and the atom's own place and strain", "about": "These values are gathered from the members' own records, and the series may have further members that aren't given here. A pair of members is compared in the methods that have both. The methods disagree on it if two put it in opposite orders, each by more than any stated margin, and it's otherwise too close to tell if one is within that margin. Signs are counted likewise. A percentage is null where the mean size is within the margin. Agreement between methods doesn't show that they're right.", "quantities": [{"quantity": "its shift, in eV", "methods_and_checks": ["XPS binding energies by ΔSCF in VASP 6.6.1, with plane waves to 420 eV and PAW potentials, in the screened hybrid HSE06, the meta-GGA r²SCAN and the GGA PBEsol, each self-consistent. A binding energy is the total energy with one core electron taken from one atom, less the ground state's, with the atoms held. The valence electrons relax about the hole. The hole is spherical and has no spin, and the other core electrons are frozen, so there are no multiplets, spin–orbit splittings, satellites or widths. The structures were relaxed beforehand in our DFT code's HSE06. The runs have the one k-point (¼, ¼, ¼). The electron leaves the cell, and the hole's periodic images are removed by this study's own solution of Komsa and Pasquarello's model, with the layers' calculated optical permittivities. That leaves a lone hole at its nearest interface, with the thick layer on each side going on for ever, and with any layer of under 8.5 Å between them as it is. No layer has free carriers. Each binding energy is calculated as a difference from the same line in a gas, and put on an absolute scale by the measured N 1s at 405.56 eV in NH₃ (as given in Huang, J. Chem. Theory Comput., 20, 7990, 2024). A shift uses no measured value. The valence edge of GaN is its bulk's, at the layer's middle in the clean stack, in each functional's own bands, and a crystal's includes spin–orbit coupling. Its distance from this cell's last filled level is our DFT code's, with r²SCAN's for PBEsol. A measurement from the Fermi level is higher by that level's height over the edge. Against measurements, this study's HSE06 values (r²SCAN's at metals) were off on average by 0.32 eV (28.4%) in 55 shifts of atoms at interfaces or defects (with the right sign in 50 of the 51 of 0.3 eV or more), 0.33 eV (12.1%) in 16 shifts between layers (with the right sign in 16 of the 16 of 0.3 eV or more) and 0.42 eV (42% of a typical shift of 1 eV) in 38 lines counted from another element's or from a metal's Fermi level. Our marks are 25% with nine right signs in ten for each of the first two groups, and 0.5 eV for the third. By those, the first misses. Without GeO₂'s values, whose miss led us to change Ge's PAW file, the first group was 0.29 eV (26.6%) off, and the first misses. 49 more measured values have no calculated one. A measured peak's assignment to a bonding is itself often inferred, and some were measured on another shell, as Ga's and Ge's 3d. As a test of the frozen core, HSE06's shifts between gas molecules were set against all-electron ΔSCF in PySCF: N 1s was, on average over 5 shifts, 0.07 eV (2%) off. Each value is one atom's, in one small model, and atoms of one bonding differ by a few tenths of an eV in a glass. The core is frozen but for the hole."], "members": [{"member": "N276 in a stack of Si₃N₄ on the polar faces of GaN, 1.3 Å into the amorphous Si₃N₄ from interface 1", "HSE06": -0.26, "r²SCAN": -0.22, "PBEsol": -0.27}, {"member": "N278 in a stack of Si₃N₄ on GaN(1-100), 0.9 Å into the amorphous Si₃N₄ from interface 1", "HSE06": -0.83, "r²SCAN": -0.78, "PBEsol": -0.79}], "agreement": {"margin": 0.1, "all methods": {"on_each_member's_sign": {"agree": 2, "disagree": 0}, "on_each_pair's_order": {"agree": 1, "disagree": 0}}, "r²SCAN against HSE06": {"on_each_member's_sign": {"agree": 2, "disagree": 0}, "on_each_pair's_order": {"agree": 1, "disagree": 0}, "mean_difference": 0.045, "mean_absolute_difference_as_percent_of_the_mean_size": 8.3, "mean_absolute_difference_in_changes_between_members_as_percent_of_their_mean_size": 1.8}, "PBEsol against HSE06": {"on_each_member's_sign": {"agree": 2, "disagree": 0}, "on_each_pair's_order": {"agree": 1, "disagree": 0}, "mean_difference": 0.015, "mean_absolute_difference_as_percent_of_the_mean_size": 4.6, "mean_absolute_difference_in_changes_between_members_as_percent_of_their_mean_size": 8.8}}}]}